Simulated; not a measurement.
{"molecule": "MnF4", "what": "The cross section and rate for the ionisation of manganese tetrafluoride by electrons, with its polarisability, in the gas", "formula": "F4Mn", "about": "Each species is calculated as one molecule in vacuum, in its lowest form found. Molecules are chosen to fill series, and some have never been made.", "series": ["The ions of MF4, in the gas", "The ions of MnFₙ, in the gas"], "method": {"structure": "The lowest form found of the neutral, a quartet, from starts that the learned potential OrbMol-v2 proposed. It was relaxed in ωB97X-D3(BJ), in PySCF.", "cross_section": "The binary-encounter-Bethe (BEB) model of Kim and Rudd (Phys. Rev. A 50, 3954), a formula with no fitted constant, on the binding and kinetic energies of Hartree–Fock orbitals from PySCF 2.15.1. Those are in def2-TZVP. The level with the largest share (58%) of the orbital that ωB97X-D3(BJ)'s ion lacks is moved to ωB97M-V's vertical ionisation energy, as is any that lies above that, and the others keep Hartree–Fock's energies, which are often too deep. The rates depend strongly on those levels, so they're rougher than the peak. It's the total over all the ions that a collision gives, but leaves out excitation followed by autoionisation. Orbitals of like energies are listed together. Atoms beyond Ne have that basis uncontracted, and SBKJC core potentials, after Huo and Kim (Chem. Phys. Lett. 319, 576). Ionisation from those cores is left out.", "on_G₀W₀'s_levels": "The same sum, on ωB97X-D3(BJ)'s orbitals in that basis, with their binding energies from PySCF's G₀W₀ (density-fitted, by analytic continuation), and with no level moved. Each estimates a band of the photoelectron spectrum, without spin–orbit coupling, though beyond about 20 eV a real band often breaks up into satellites. Levels that DFT puts deeper than 40 eV only keep DFT's energies, and are marked so. A level's make-up is Löwdin's, in the free atoms' orbitals. Each spin has levels of its own, which only roughly stand for the ion's multiplets.", "dipole_and_polarisability": "ωB97M-V without its VV10 term, in PySCF, with all electrons in x2c-TZVPPall and diffuse functions. The polarisability is the electronic part alone, from the dipole in small static fields."}, "checks_against_measurements": ["On 1 measured peak cross section of a transition metal's compound, BEB on Hartree–Fock's levels is off by 0.30 Å² (2.0%), but that is too few to judge. BEB on G₀W₀'s levels is off by 9.7%.", "The rates, and the cross sections away from the peak, aren't checked.", "On 23 measured first photoelectron bands of transition metals' compounds (mostly closed shells), G₀W₀ is off by a mean of 0.25 eV (2.6%) and at most 0.7 eV, which passes the limit of 5% that was set beforehand. Their deeper levels aren't checked.", "On 16 measured polarisabilities (of hydrides, halides, three metallocenes and OsO4), ωB97M-V is off by a mean of 0.31 Å³ (3.6%), which passes the limit of 6% that was set beforehand, as do its trends. It had no case like this one, so this counts as unchecked."], "doubts": ["Some of these results are doubtful; see the notes after them."], "vertical_ionisation_energy_eV": {"ωB97M-V": 13.0, "PBE0-D3(BJ)": 12.78, "r²SCAN-D4": 11.96, "B2GP-PLYP-D3(BJ)": 14.07, "CCSD(T)": 12.92}, "Hartree–Fock_orbitals_[binding_eV,kinetic_eV,electrons]": [[17.1, 105.5, 1, "moved to the ionisation energy"], [17.8, 96.8, 1], [17.9, 88.5, 5], [18.3, 83.0, 2], [18.4, 89.2, 1], [18.9, 99.1, 1], [19.0, 85.4, 2], [19.6, 84.2, 4], [19.9, 82.2, 3], [20.0, 107.0, 1], [20.8, 93.7, 2], [21.1, 88.5, 1], [26.2, 176.1, 3], [43.2, 106.9, 4], [44.1, 107.4, 4], [71.2, 93.8, 3], [81.6, 96.7, 3], [110.2, 51.4, 1], [119.0, 52.3, 1], [716.6, 1013.4, 8]], "BEB_cross_section_Å²": {"15 eV": 0.0317, "20 eV": 0.302, "30 eV": 2.11, "50 eV": 4.35, "70 eV": 5.43, "100 eV": 6.08, "200 eV": 5.95, "500 eV": 4.15, "1000 eV": 2.71}, "its_peak": {"eV": 132, "Å²": 6.23}, "BEB_rate_coefficient_for_Maxwellian_electrons_m³_per_s": {"kT = 2 eV": {"value": 7e-18, "with_the_methods'_highest_and_lowest_ionisation_energies": [5.2e-18, 1e-17]}, "kT = 3 eV": {"value": 1.4e-16, "with_the_methods'_highest_and_lowest_ionisation_energies": [1.2e-16, 1.6e-16]}, "kT = 5 eV": {"value": 2e-15, "with_the_methods'_highest_and_lowest_ionisation_energies": [1.9e-15, 2.2e-15]}, "kT = 10 eV": {"value": 2e-14, "with_the_methods'_highest_and_lowest_ionisation_energies": [2e-14, 2.1e-14]}}, "on_G₀W₀'s_levels": {"G₀W₀_levels_[binding_eV,kinetic_eV,electrons,make-up]": [[13.1, 151.5, 1, "62% F 2p, 36% Mn 3d"], [14.1, 142.9, 2, "68% F 2p, 30% Mn 3d"], [15.3, 89.3, 4, "99% F 2p"], [15.7, 91.8, 2, "99% F 2p"], [15.8, 81.3, 1, "96% F 2p"], [16.3, 84.8, 3, "96% F 2p"], [16.8, 85.3, 3, "92% F 2p"], [17.2, 83.5, 4, "88% F 2p"], [17.7, 99.7, 2, "76% F 2p, 20% Mn 3d"], [18.1, 108.6, 2, "64% F 2p, 32% Mn 3d"], [18.6, 131.8, 3, "62% Mn 3d, 36% F 2p"], [36.8, 109.0, 4, "94% F 2s"], [37.5, 108.7, 4, "92% F 2s"], [62.2, 92.9, 3, "98% Mn 3p", "DFT's"], [66.4, 94.8, 3, "99% Mn 3p", "DFT's"], [95.1, 50.8, 1, "99% Mn 3s", "DFT's"], [99.0, 51.4, 1, "99% Mn 3s", "DFT's"], [674.9, 1012.9, 8, "100% F 1s", "DFT's"]], "BEB_cross_section_Å²": {"15 eV": 0.0393, "20 eV": 1.03, "30 eV": 3.39, "50 eV": 6.0, "70 eV": 7.18, "100 eV": 7.84, "200 eV": 7.45, "500 eV": 5.1, "1000 eV": 3.3}, "its_peak": {"eV": 122, "Å²": 7.93}, "BEB_rate_coefficient_for_Maxwellian_electrons_m³_per_s": {"kT = 2 eV": 1.9e-17, "kT = 3 eV": 3.3e-16, "kT = 5 eV": 3.9e-15, "kT = 10 eV": 3.2e-14}, "agreement": "Its first level, at 13.15 eV, is 1% above ωB97M-V's vertical ionisation energy. Its peak is 27% above that on Hartree–Fock's levels, and its rate at kT = 3 eV is 139% above theirs."}, "in_ωB97M-V": {"dipole_moment_D": 0.84, "mean_polarisability_Å³": 5.17}, "atoms_in_ωB97X-D3(BJ)_Å": "Mn 0.000 0.000 0.000; F -0.093 1.359 -0.983; F -0.647 0.593 1.482; F 1.625 -0.227 0.361; F -0.305 -1.289 -1.101", "notes_on_the_results": {"doubts": ["CCSD(T) is unsure, since its triples move it by 0.78 eV for the vertical ionisation energy.", "The double hybrid lies 1.07 eV outside the other functionals' range for the vertical ionisation energy. Either side may be wrong, as where one determinant describes a species badly.", "In the reference determinant of CCSD(T), MnF4⁺ at the neutral's structure is a mixture of spins (⟨S²⟩ is 2.61, against 2.00 for a pure triplet), which makes CCSD(T) and B2GP-PLYP-D3(BJ) less sure."]}, "run_times": ["ωB97X-D3(BJ) relaxations of a neutral species, with its vibrations, and its single points in four functionals and with spin–orbit coupling, and its ions at that structure, its Hartree–Fock orbitals and its dipole in small fields, in PySCF (5 atoms): 740 s on 4 vCPUs (AMD EPYC).", "ωB97X-D3(BJ) single points of a neutral and its cation, with the neutral's Hartree–Fock orbitals and G0W0 levels, in PySCF (5 atoms): 70 s on 4 vCPUs (AMD EPYC)."]}